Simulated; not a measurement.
{"formula": "SrFe2In3", "space_group": "Cmcm", "property": "altermagnetism and spin splitting", "method": {"name": "r²SCAN", "program": "dft", "known_error": "Its classing of a given order agreed with a second analysis for all 137 antiferromagnets in our tests, so it is as sure as the calculated order and structure."}, "notes": ["The remaining notes are on the crystal's structure and ground state.", "r²SCAN puts the magnetic metals Cr, Fe and Co too low in energy beside many of their compounds, so one that has been made can seem unstable, most of all where that element is among its competing phases.", "r²SCAN can give a metal moments that are too large, or that the real one lacks, and can choose the wrong order."], "values": {"is_altermagnet": false, "largest_spin_moment_within_a_sphere_μB": 2.88, "best_other_order_less_best_altermagnet_meV_per_magnetic_atom": -301}, "structure": {"cell": {"a": 11.148, "b": 8.974, "c": 5.475}, "sites": [["Sr", "4c", 0, 0.1693, 0.25], ["Fe", "8e", 0.291, 0, 0], ["In", "4c", 0, 0.5588, 0.25], ["In", "8g", 0.1942, 0.776, 0.25]], "relaxed_in": "r²SCAN", "starting_structure": "a guess, made by putting other elements into a known structure and scaling its cell"}, "ground_state": {"method": "r²SCAN", "program": "dft", "energy_above_hull_meV_per_atom": 249, "magnetic_order": "antiferromagnetic"}, "notes_on_the_results": {"notes": ["In the calculated order, spins are parallel out to 2.74 Å, and opposed in all of the Fe–Fe pairs at 4.58 Å and in all at 4.66 Å. The real crystal's pattern can be another.", "It isn't an altermagnet, since an inversion takes one spin's atoms to the other's, which makes the two spins' bands the same at every k-point. Of the orders that were searched, the best altermagnet lies 301 meV per Fe higher. That compares the best order of each sort on the structure and k-points of the search's rougher runs, and so leaves out what each gains by relaxing."]}}